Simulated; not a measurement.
{"formula": "SrIrO4", "space_group": "Cmc2_1", "property": "band gap", "method": {"name": "HSE06, without phonons or spin–orbit coupling", "program": "dft", "known_error": "In our one test on a magnet of a 4d or 5d metal HSE06's gap was about 2 eV wider than the measured one, and in 44 magnetic insulators of 3d metals it missed by 0.7 eV on average."}, "notes": ["Whether the gap is direct is judged in the zone of the magnetic cell, which is twice as large as the crystal's primitive cell and folds its bands.", "HSE06 with spin–orbit coupling isn't set up here for magnets.", "Spin–orbit coupling, which is left out, may change this gap.", "The remaining notes are on the crystal's structure and ground state.", "The ground state's two gaps alone don't show whether spin–orbit coupling has inverted the bands.", "The magnetic orders were compared without spin–orbit coupling, which is strong on Ir, and can change which is lowest.", "r²SCAN can choose the wrong magnetic order, or give one to a crystal that really has none."], "caution": "Some of these results are doubtful; see the notes after them.", "structure": {"cell": {"a": 3.831, "b": 14.413, "c": 5.753}, "sites": [["Sr", "4a", 0, 0.1548, 0], ["Ir", "4a", 0, 0.4132, 0.0528], ["O", "4a", 0, 0.0778, 0.5707], ["O", "4a", 0, 0.3035, 0.2306], ["O", "4a", 0, 0.3472, 0.782], ["O", "4a", 0, 0.4687, 0.3846]], "relaxed_in": "r²SCAN", "starting_structure": "a calculated one from the Alexandria database"}, "values": {"band_gap_eV": 1.38, "gap_type": "indirect", "least_direct_gap_eV": 1.65, "band_gap_with_spin_orbit_eV": null}, "ground_state": {"method": "r²SCAN", "program": "dft", "energy_above_hull_meV_per_atom": 64, "band_gap_eV": 0.3, "band_gap_with_spin_orbit_eV": 0.14, "magnetic_order": "antiferromagnetic"}, "notes_on_the_results": {"notes": ["HSE06 can hold up moments and open a false gap in a compound of a 4d or 5d metal that is really a metal, as many ruthenates and molybdates are.", "The remaining notes are on the crystal's structure and ground state.", "Another structure of this formula, one built by analogy with a form of SrUO₄, in space group Pbcm, lies 51 meV per atom below the crystal."]}, "run_times": {"this_property": ["HSE06 single point with band energies (24 atoms, 24 k-points, bands at 7 k-points, spin-polarised): 2.4 min on 16 vCPUs (AMD EPYC)."]}}